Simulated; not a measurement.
{"formula": "YbHgO2", "space_group": "R-3m", "property": "magnetic ground state among collinear orders", "method": {"name": "r²SCAN", "program": "dft", "known_error": "On compounds of Ce, Yb and the actinides in our tests, it told rightly whether a magnet has a net moment or is an antiferromagnet in 29 of 41, and gave moments to 30 of 43 that have no magnetic order. Its competing phases and elements may have used any of our builds. Put on one zero, their energies agreed within 0.13 meV per atom in nine of ten, but about one magnetic run in fifty ended in another state."}, "notes": ["The moments are spins alone, and a site's is that within a sphere whose radius is about 0.4 of its atom's shortest bond.", "The values with spin–orbit coupling rest on a further run, with no atom moved and the spins started along c. All the others leave it out.", "r²SCAN binds trivalent Yb too weakly, by about 0.6 eV for each Yb atom beyond its usual error, and divalent YbCl₂ by 0.4, in our tests against measurement. It also puts Yb's filled 4f levels too high, which narrows the gap of a compound of divalent Yb or closes it.", "r²SCAN can give a metal moments that are too large, or that the real one lacks, and can choose the wrong order."], "caution": "Some of these results are doubtful; see the notes after them.", "structure": {"cell": {"a": 3.416, "c": 20.039}, "sites": [["Yb", "3a", 0, 0, 0], ["Hg", "3b", 0, 0, 0.5], ["O", "6c", 0, 0, 0.3869]], "relaxed_in": "r²SCAN", "starting_structure": "a calculated one from the Alexandria database"}, "values": {"magnetic_order": "antiferromagnetic", "kind_of_order_is_decided_in_this_method": true, "net_moment_μB_per_formula_unit": 0.0, "site_moments_μB": {"Yb": [0.81, -0.81]}, "with_spin_orbit": {"sizes_of_spin_moments_μB": {"Yb": 0.73}}, "without_it_on_the_same_k_points": {"sizes_of_spin_moments_μB": {"Yb": 0.81}}, "list_of_orders": [{"order": "the ground state's order (spins opposed in 2/3 of the Yb–Yb pairs at 3.42 Å, 1/3 at 5.92 Å and 1/3 at 6.96 Å)", "energy_meV_per_magnetic_atom": -14.3}, {"order": "spins opposed in 2/3 of the Yb–Yb pairs at 3.42 Å, 2/3 at 5.92 Å and 1/3 at 6.96 Å", "energy_meV_per_magnetic_atom": -10.6}, {"order": "spins opposed in 2/3 of the Yb–Yb pairs at 3.42 Å, 2/3 at 5.92 Å and 2/3 at 6.96 Å", "energy_meV_per_magnetic_atom": -10.1}, {"order": "spins opposed in 1/3 of the Yb–Yb pairs at 3.42 Å, 2/3 at 5.92 Å and 1/6 at 6.96 Å", "energy_meV_per_magnetic_atom": -7.6}, {"order": "parallel spins", "energy_meV_per_magnetic_atom": 0}]}, "ground_state": {"method": "r²SCAN", "program": "dft", "energy_above_hull_meV_per_atom": 193}, "notes_on_the_results": {"notes": ["By their coarse meshes of k-points, the list's energies can be several meV off.", "Spins are opposed in 2/3 of the Yb–Yb pairs at 3.42 Å. The spins form (110) layers 1.7 Å apart, two up and two down.", "This is the lowest state found from 11 collinear starts. The list's distances and energies, per Yb, are from rougher runs with fewer k-points, on the structure relaxed from parallel spins. With the full k-points, and relaxed only where that promised a gain, this state lies 14.2 meV per Yb below parallel spins. Relaxing this order promised next to no gain, so its structure is the one to which the parallel start relaxed. The list leaves out further states, from −3.4 up.", "With an open 4f shell on Yb, the crystal may really have a gap: in our tests r²SCAN left none in NaYbS₂, to which HSE06 gave 2.2 eV."]}}